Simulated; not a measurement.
{"formula": "Sc4C3", "space_group": "I-43d", "property": "core-level binding energy in X-ray photoemission", "of": {"line": "C 1s"}, "method": {"name": "HSE06 without the valence electrons' spin–orbit coupling, with a core electron taken out of one atom in a supercell of 56 atoms, and the valence electrons relaxed (ΔSCF)", "program": "dft", "known_error": "In our tests without moments, this calculation in HSE06 missed 25 measured lines of B to Ti by 0.45 eV on average, mostly on the low side."}, "notes": ["The hole leaves the supercell charged. The DFT code adds 0.14 eV for its periodic images, with the electrons' permittivity of 16.2 that it gives in r²SCAN.", "Counted from the valence band's top, an energy tells as much of that top as of the atom's charge, and a spectrum that is counted from the Fermi level would lie higher.", "The energies are the calculation's own, with no measured line to set their scale. In the supercell, the DFT code's search for a lower state of the electrons was off. Satellites, vibrations and surfaces are left out.", "The remaining notes are on the crystal's structure and ground state.", "In an intermetallic compound, boride, carbide or silicide of a transition metal, the gap in r²SCAN can be too wide as well as too narrow."], "values": {"binding_energy_from_the_valence_band_top_eV": 281.01, "counted_from": "the valence band's top"}, "structure": {"cell": {"a": 7.203}, "sites": [["Sc", "16c", 0.0491, 0.0491, 0.0491], ["C", "12a", 0.375, 0, 0.25]], "relaxed_in": "r²SCAN", "starting_structure": "a calculated one from the Materials Project"}, "ground_state": {"method": "r²SCAN", "program": "dft", "energy_above_hull_meV_per_atom": 0, "magnetic_order": "none"}, "notes_on_the_results": {"notes": ["The same calculation in plain r²SCAN gives 281.49 eV. Part of that difference is the core's own, and alike in all of the element's crystals."]}, "run_times": {"this_property": ["HSE06 single point (14 atoms, 32 k-points): 18 s on 16 vCPUs (AMD EPYC).", "r²SCAN DFPT permittivity and Born charges with their ground state (14 atoms, 6×6×6 k-mesh, 10×10×10 k-mesh for the density and further k-points of its own for the field's response): 33 s on 16 vCPUs (AMD EPYC).", "pydefect, image-charge correction: 3 s on 4 vCPUs (Intel Xeon).", "HSE06 ΔSCF core-level binding energy from a ground state and a spin-polarised core-hole run (56 atoms, 2×2×2 k-mesh): 16 min on 16 vCPUs (AMD EPYC).", "r²SCAN single point (14 atoms, 32 k-points): 4 s on 4 vCPUs (AMD EPYC).", "r²SCAN ΔSCF core-level binding energy from a ground state and a spin-polarised core-hole run (56 atoms, 2×2×2 k-mesh): 35 s on 16 vCPUs (AMD EPYC).", "Together these used 4.7 vCPU-hours."]}}